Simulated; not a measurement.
{"formula": "Mg(HF2)2", "space_group": "Fddd", "property": "spin–orbit splittings at the band edges", "method": {"name": "r²SCAN with spin–orbit coupling", "program": "dft", "known_error": "In our tests on 11 semiconductors with no atom heavier than tellurium, r²SCAN's split-off energies were typically 5% under the measured ones (in Carrier and Wei, arXiv:cond-mat/0403409), while its gaps are usually too narrow, and its spin splittings have had only one test against measurement (Sakano et al., arXiv:1205.3005)."}, "notes": ["The bands, and so the gap, were made self-consistent with spin–orbit coupling, with no atom moved.", "The crystal has an inversion, which with time reversal keeps every level twofold, so no band's spins are split.", "The remaining notes are on the crystal's structure and ground state.", "The gap of a halide in r²SCAN is typically 25 to 35% too narrow, by our tests."], "values": {"r²SCAN_gap_without_the_coupling_eV": 8.45, "r²SCAN_gap_with_the_coupling_eV": 8.45, "valence_top_at": "Γ", "conduction_bottom_at": "Γ", "valence_spin_splitting_meV": 0, "valence_spin_splitting_coefficient_α_eV_Å": 0, "conduction_spin_splitting_meV": 0, "conduction_spin_splitting_coefficient_α_eV_Å": 0}, "structure": {"origin_choice": 2, "cell": {"a": 5.366, "b": 9.01, "c": 9.561}, "sites": [["Mg", "8a", 0.125, 0.125, 0.125], ["H", "16g", 0.125, 0.125, 0.5055], ["F", "32h", 0.0393, 0.2953, 0.9908]], "relaxed_in": "r²SCAN", "starting_structure": "a calculated one, made by putting other elements into a structure from the Materials Project or the Crystallography Open Database and relaxing it with the learned potential PET-OMat"}, "ground_state": {"method": "r²SCAN", "program": "dft", "energy_above_hull_meV_per_atom": 44, "magnetic_order": "none"}, "notes_on_the_results": {"notes": ["Without the coupling, neither edge is a threefold level that lies clear of the other bands, so no split-off energy is given."]}, "run_times": {"this_property": ["r²SCAN+SOC single point with band energies (14 atoms, 105 k-points, with a search for the band edges over many further k-points): 7 s on 16 vCPUs (Intel Xeon)."]}}